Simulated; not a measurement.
{"formula": "SrPdAl4", "space_group": "Cmcm", "property": "relaxed structure and formation energy", "method": {"name": "r²SCAN", "program": "dft", "known_error": "On alloys and other crystals with few anions or none in our tests, it missed measured formation enthalpies by 0.05 eV per atom and volumes by 1.5% on average. Its competing phases and elements may have used any of our builds. Put on one zero, their energies agreed within 0.13 meV per atom in nine of ten, but about one magnetic run in fifty ended in another state."}, "notes": ["A learned potential took the relaxation's first steps, and DFT finished it. No distortion of lower symmetry was looked for, except any that an order of spins or orbitals brings, so the crystal may be unstable against one.", "The hull is built from a list of measured and predicted phases of these elements, in the same method. Most of those were relaxed by a learned potential and then loosely by DFT, which in a few left the potential's cell as it was.", "In our tests the cohesive energies of 22 transition metals missed by 0.4 eV per atom on average, and a compound carries its elements' errors in proportion.", "The states at the Fermi level are averaged over about 0.1 eV.", "A label such as Al1 counts that element's sites, in the structure's order.", "The formation energy is relative to fcc Sr (ferromagnetic in r²SCAN, unlike the real metal; the moments lower that metal by about 8 meV per Sr atom), fcc Pd (ferromagnetic in r²SCAN, unlike the real metal; the moments lower that metal by about 10 meV per Pd atom) and fcc Al.", "Our list of phases has no other structure of this formula, so none was compared."], "structure": {"cell": {"a": 4.279, "b": 16.192, "c": 6.858}, "sites": [["Sr", "4c", 0, 0.3812, 0.25], ["Pd", "4c", 0, 0.724, 0.25], ["Al", "4a", 0, 0, 0], ["Al", "4c", 0, 0.574, 0.25], ["Al", "8f", 0, 0.1868, 0.0561]], "relaxed_in": "r²SCAN", "before_relaxation": {"source": "a calculated one from the Alexandria database", "space_group": "Cmcm", "cell": {"a": 4.325, "b": 16.223, "c": 6.833}, "sites": [["Sr", "4c", 0, 0.3808, 0.25], ["Pd", "4c", 0, 0.723, 0.25], ["Al", "4a", 0, 0, 0], ["Al", "4c", 0, 0.5719, 0.25], ["Al", "8f", 0, 0.1852, 0.054]]}}, "values": {"formation_energy_eV_per_atom": -0.461, "energy_above_hull_meV_per_atom": 67, "cohesive_energy_eV_per_atom": 3.84, "band_gap_eV": 0.0, "states_at_fermi_level_per_eV_per_atom": 0.3, "unenhanced_sommerfeld_coefficient_mJ_per_K2_per_mol_of_atoms": 0.71, "density_g_per_cm3": 4.22, "volume_Å3_per_atom": 19.8, "magnetic_order": "none", "dimensions_of_bonding": 3, "is_polar": false, "nearest_neighbours_Å": {"Pd–Al": 2.43, "Al–Al": 2.66, "Sr–Al": 3.12}, "neighbours": {"Sr": "13 Al at 3.12 to 3.50 Å and 2 Pd at 3.32 Å", "Pd": "7 Al (1 at 2.43, 2 at 2.55 and 4 at 2.59 Å) and 2 Sr at 3.32 Å", "Al1": "6 Al (4 at 2.99 and 2 at 3.05 Å) and 4 Sr at 3.35 Å", "Al2": "1 Pd at 2.43 Å, 8 Al (4 at 2.99 and 4 at 3.11 Å) and 3 Sr (1 at 3.12 and 2 at 3.50 Å) [distorted cuboctahedron]", "Al3": "3 Pd (1 at 2.55 and 2 at 2.59 Å), 6 Al (1 at 2.66 and 5 at 3.05 to 3.11 Å) and 3 Sr (2 at 3.19 and 1 at 3.42 Å)"}, "lowest_mixture_of_other_formulas": [{"formula": "SrPd2Al5", "space_group": "Immm", "share_of_atoms": 0.667, "formation_energy_eV_per_atom": -0.655, "structure_is_from": "OQMD"}, {"formula": "SrAl4", "space_group": "I4/mmm", "share_of_atoms": 0.208, "formation_energy_eV_per_atom": -0.26, "structure_is_from": "the Materials Project"}, {"formula": "SrAl2", "space_group": "Imma", "share_of_atoms": 0.125, "formation_energy_eV_per_atom": -0.3, "structure_is_from": "the Materials Project"}], "energy_above_that_mixture_meV_per_atom": 67}, "notes_on_the_results": {"notes": ["The relaxed crystal is itself among the listed phases, one built by analogy with a form of SrPdIn₄.", "No moments survive from a start with parallel spins."]}, "run_times": {"relaxation_and_ground_state": ["The learned potential PET-MAD, first guess at the structure, which DFT may not use (12 atoms): 12 s on 4 vCPUs (AMD EPYC).", "r²SCAN single point, 4 runs (12 atoms): from 11 s (160 k-points, light settings) to 25 s (160 k-points, spin-polarised, light settings) on 4 vCPUs (Intel Xeon), summing to 75 s.", "r²SCAN relaxation (12 atoms, 162 k-points, 5 steps): 6 s on 16 vCPUs (AMD EPYC).", "r²SCAN single point with band energies (12 atoms, 200 k-points, bands at 190 k-points): 6 s on 16 vCPUs (AMD EPYC).", "Together these used 9.0 vCPU-minutes."]}}